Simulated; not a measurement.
{"formula": "PbMgO3", "space_group": "R3c", "property": "relaxed structure and formation energy", "method": {"name": "r²SCAN", "program": "our DFT code", "known_error": "On oxides and halides in our tests, it missed measured formation enthalpies by 0.07 eV per atom and volumes by 1% on average. Its competing phases and elements may have used any of our builds. Put on one zero, their energies agreed within 0.13 meV per atom in nine of ten, but about one magnetic run in fifty ended in another state."}, "notes": ["A learned potential took the relaxation's first steps, and DFT finished it. No distortion of lower symmetry was looked for, except any that an order of spins or orbitals brings, so the crystal may be unstable against one.", "The values with spin–orbit coupling rest on a further run, with no atom moved. All the others leave it out. In our tests on four compounds of Pb, formation energies lay 0.12 eV per atom below measured enthalpies on average without the coupling, and 0.03 below with it.", "The hull is built from a list of measured and predicted phases of these elements, in the same method. Most of those were relaxed by a learned potential and then loosely by DFT, which in a few left the potential's cell as it was.", "Without spin–orbit coupling, which lowers free atoms of Tl, Pb, Bi and Po, the cohesive energy is too high.", "The formation energy is relative to fcc Pb, hcp Mg and O₂ molecules.", "The gap in r²SCAN is typically 20 to 30% too narrow, by our tests."], "values": {"formation_energy_eV_per_atom": -1.792, "energy_above_hull_meV_per_atom": 0, "cohesive_energy_eV_per_atom": 4.4, "band_gap_eV": 1.34, "gap_is_direct": false, "least_direct_gap_eV": 1.38, "density_g_per_cm3": 7.7, "volume_Å3_per_atom": 12.06, "magnetic_order": "none", "formation_energy_with_spin_orbit_eV_per_atom": -1.743, "band_gap_with_spin_orbit_eV": 1.34, "least_direct_gap_with_spin_orbit_eV": 1.37, "dimensions_of_bonding": 3, "is_polar": true, "nearest_neighbours_Å": {"Mg–O": 2.06, "Pb–O": 2.13}, "neighbours": {"Pb": "6 O (3 at 2.13 and 3 at 2.27 Å) [PbO₆ octahedron, angles 76 to 107°]", "Mg": "6 O (3 at 2.06 and 3 at 2.16 Å) [MgO₆ octahedron, angles 80 to 101°]", "O": "2 Mg at 2.06 and 2.16 Å and 2 Pb at 2.13 and 2.27 Å"}, "shortest_distances_of_other_pairs_Å": {"Pb–Mg": 3.05, "Pb–Pb": 3.93, "Mg–Mg": 3.93}, "lowest_mixture_of_other_formulas": [{"formula": "PbMg2O4", "space_group": "Fd-3m", "share_of_atoms": 0.7, "formation_energy_eV_per_atom": -2.13, "structure_is_by_analogy": true}, {"formula": "PbO2", "space_group": "P4_2/mnm", "share_of_atoms": 0.3, "formation_energy_eV_per_atom": -0.964, "structure_is_from": "the Materials Project"}], "energy_above_that_mixture_meV_per_atom": -11}, "structure": {"cell": {"a": 5.397, "c": 14.343}, "sites": [["Pb", "6a", 0, 0, 0], ["Mg", "6a", 0, 0, 0.2129], ["O", "18b", 0.0463, 0.3593, 0.2786]], "relaxed_in": "r²SCAN", "before_relaxation": {"source": "a calculated one, made by putting other elements into a structure from the Materials Project or the Crystallography Open Database and relaxing it with the learned potential PET-OMat", "space_group": "R3c", "cell": {"a": 5.475, "c": 14.528}, "sites": [["Pb", "6a", 0, 0, 0], ["Mg", "6a", 0, 0, 0.2132], ["O", "18b", 0.0467, 0.3593, 0.2788]]}}, "notes_on_the_results": {"notes": ["Through its 6 O, Pb shares a face with 1 Mg, edges with 3 Mg, and corners with 6 Pb (Pb–O–Pb 126°) and 3 Mg. Through its 6 O, Mg shares a face with 1 Pb, edges with 3 Pb, and corners with 3 Pb and 6 Mg (Mg–O–Mg 137°).", "Only estimates put some other structures of this formula higher, so one may still be lower. They rest partly on a stored DFT result in VASP's r²SCAN, shifted by a fit to the scale of our DFT code's r²SCAN, and partly on structures that a learned potential relaxed, and DFT didn't. The nearest are in space groups R-3, C2/c and Pnma, and are estimated to lie about 25, 90 and 105 meV per atom higher.", "The relaxed crystal is itself among the listed phases, one from Alexandria.", "No moments survive from a start with parallel spins.", "The band gap is indirect, from a point near k = (0.17, 0.17, 0) to Γ. The least direct gap lies at Γ. Here k is in the reciprocal axes of the conventional cell."]}, "run_times": {"relaxation_and_ground_state": ["Our DFT code, r²SCAN single point, 3 runs (10 atoms): from 3 s (4×4×4 k-mesh) to 12 s (108 k-points, spin-polarised) on 4 vCPUs, summing to 21 s.", "Our DFT code, r²SCAN relaxation (10 atoms, 108 k-points, 5 steps): 5 s on 4 vCPUs (AMD EPYC 9R45).", "Our DFT code, r²SCAN single point with band energies (10 atoms, 108 k-points, bands at 61 k-points): 4 s on 16 vCPUs (AMD EPYC).", "Our DFT code, r²SCAN single point with band energies (10 atoms, 108 k-points, bands at 14 k-points): 6 s on 4 vCPUs (Intel Xeon 6975P-C).", "Our DFT code, r²SCAN+SOC single point with band energies (10 atoms, 4×4×4 k-mesh, bands at 10 k-points): 9 s on 4 vCPUs (AMD EPYC 9R45).", "Together these used 3.8 vCPU-minutes."]}}